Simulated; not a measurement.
{"title": "Selective deposition: Ru(EtCp)(dmpd) [(2,4-dimethylpentadienyl)(ethylcyclopentadienyl)ruthenium] on a layer of the inhibitor SiMe₂(NMe₂)₂ [bis(dimethylamino)dimethylsilane] on bare Ru(0001)", "layer": {"each_molecule_binds_by": "SiMe₂(NMe₂)₂ → SiC₆H₁₇N₂* + ½ H₂", "molecules_in_the_full_cell": 3, "molecules_per_nm2": 1.9, "note": "The layer is taken as given here, whether or not it would form and last at a process's temperature."}, "notation": "A star marks what is bound to the surface, and an inhibitor's group is written as its formula in square brackets.", "series": [{"series": "Selective deposition: Ru(EtCp)(dmpd) [(2,4-dimethylpentadienyl)(ethylcyclopentadienyl)ruthenium] on a layer of SiMe₂(NMe₂)₂ [bis(dimethylamino)dimethylsilane] on each surface", "what_changes": "the surface"}, {"series": "Selective deposition: each precursor on a layer of SiMe₂(NMe₂)₂ [bis(dimethylamino)dimethylsilane] on bare Ru(0001)", "what_changes": "the precursor"}, {"series": "Selective deposition: Ru(EtCp)(dmpd) [(2,4-dimethylpentadienyl)(ethylcyclopentadienyl)ruthenium] on a layer of each inhibitor on bare Ru(0001)", "what_changes": "the inhibitor"}], "method": {"slab": "The slab was cut from the bulk crystal, with 4 atomic layers. The lowest 2 are held at the bulk's places. Its pattern was then repeated in a wider cell. Learned potentials proposed the layer's packing. For this record DFT relaxed all but the 50 held atoms of the slab's 178 (Ru₁₀₀Si₃C₁₈H₅₁N₆), in a periodic cell of 13.49 by 13.49 Å at 120° (1.57 nm²) that is 30 Å high. Those atoms and that height are the full layer's.", "dft": "Plane-wave PAW DFT, with a cutoff of 510 eV (around which the plane waves fade out), a 2×2 mesh of k-points shifted from Γ by 0.5 and 0.5 of a step, Gaussian smearing of 0.2 eV and a dipole correction. Each gas is one molecule in a box, at the same cutoff. Structures were converged on r²SCAN+rVV10's own forces, to 0.05 eV/Å, or at worst 0.1, unless a doubt says otherwise, by our optimiser, in which a learned potential only chooses the next point. Each energy is then a single point with a search for lower electronic states, magnetic ones included. The values in optB88-vdW and rev-vdW-DF2 are such single points on r²SCAN+rVV10's structures, and not those methods' own minima or saddles.", "search": "The structures were proposed by the potential PET-MAD (PET-MAD-S 1.6, learned from r²SCAN without spin), with D3(BJ) added. For binding, the whole precursor was dropped on the layer from up to 28 starts, and the lowest were briefly annealed with the layer. A reaction's own start counts as bound too, unless the potential's way in to it has a hump that would hinder it. A lower start behind such a hump is noted, or listed as a reaction if it binds by over 1.8 eV. Each search's energies count from the lowest, in DFT, of a few forms of the layer alone, among them any lower one that it had itself made. These reactions were searched, unless a note says otherwise: the sort that is fastest on the clean face and up to two others, at the roomiest places that the layer leaves, and the likeliest of a few sorts of attack on the inhibitor. For each, the precursor was lowered into the layer from up to 28 starts, held with its bonds half made, and annealed. The lowest structures were climbed to saddles, or scanned along those bonds. Where the top was low, the precursor was also drawn back out by stages, to look for a higher point on its way in. DFT then converged the best path's top and its products, but didn't follow the path between them. A saddle has a negative curvature in DFT along the reacting bonds, and may have soft unstable motions besides. Where none was reached, the top is a structure that springs held, without the springs' energy, which can lie above or below the true saddle. Where the way in has a top too, the values are for the one whose free energy at 500 K is estimated to be higher, and each rate takes whichever is higher by its own method and temperature. A second learned potential also annealed some of the best structures, and its structure is used where DFT found that clearly lower. A lower pose or path, or another reaction altogether, may exist.", "states": "All of these are r²SCAN+rVV10's, unless a key names another method. An atom's number is its place in the cell, and a bonded neighbour is any atom within about 1.3 times the sum of the covalent radii, which at a saddle can be a mere contact. Energies count from the surface before the step, with any arriving gas far away. The dipole is the whole cell's, and is positive where its positive end is on top. The room above a site is the mean distance to the inhibitors' nearest heavy atom from points 1.5, 3 and 4.5 Å above it, each counted up to 6 Å. Positions are those of the precursor and the atoms that hold it, with the vacuum along +z.", "rates": "Rates are by transition-state theory, from each named method's energies on r²SCAN+rVV10's structures, with a value for each temperature. The spread is the range of the methods' logarithms. rev-vdW-DF2 and optB88-vdW are close kin, so their agreement shows little. Gases are ideal, with their translation, rigid rotation, symmetry number and spin. Estimated vibrations come from a rule of ours, which turns a gas's rigid motions into soft vibrations and is fitted to calculated ones, so their prefactors are only typical ones. On 919 calculated states, most of them outside that fit, it misses the free energy's thermal part by 12% on average (about 13-fold in a rate at 280 °C), and by far more with bulky ligands, so it's shifted to match a like calculated state where there is one. For a bulky precursor that is bonded or reacting on an insulator's layer, that shift instead comes from fits of ours to how tightly its structure is held, made on about 4,000 calculated states. With each face left out in turn, they miss those states' thermal part by 5% on average (about threefold in a rate at 250 °C). They're less sure in the most crowded states, and at a top that is no saddle. On a conductor's layer the same fits are used, and are less sure, since they were made on insulators. They're corrected there by half of their mean miss on the clean face, for that precursor or else for others. Every site is taken to cover 0.2 nm², to match the calculated one, to ignore its neighbours and to trap each molecule that strikes it while it's empty. Desorption follows from that by detailed balance. “At once” marks a constant over kT/h, about 10¹³ s⁻¹, where this theory fails and no spread is given. A reaction's rate is how fast an unreacted site is converted for good, if that were its only reaction. A product can fall back until its by-product leaves, or until a further step uses it up, which is assumed to take a second. Only the time that a site spends unreacted is counted, so a rate can exceed that step's. An H atom that splits off an arriving molecule on a metal is assumed not to return. The rate includes the wait for a molecule, so it can't exceed the collisions, and methods that all reach that limit may still differ on the barrier. Tunnelling, other conformers and a weakly bound molecule's free gliding are left out, so the spread isn't the whole error. These are single steps on an ideal face, and not rates of growth."}, "known_errors": ["This method's transition states missed our check against measurements: r²SCAN+rVV10 put 18 of 19, mostly of small molecules on silicon and metals, lower against the gas than experiments do, and was off by 0.38 eV on average (76% of their mean size, or 3.7 decades in a rate at 250 °C), and rev-vdW-DF2 by 0.30 eV (59%). A second check judged r²SCAN+rVV10's mean errors by pass marks that we fixed beforehand. Its measurements are mostly of small molecules, and its desorptions mostly of weakly bound ones, near 200 K. The 55 free-energy barriers to desorption from metals were 22% off, mostly too high, which passes, but is no better than guessing one value for all (rev-vdW-DF2 was 30% off, mostly too low, and misses). Without Au and Ag r²SCAN+rVV10's error is 32%, which would miss. The 31 on bare oxides and graphite were 18% off, which passes (rev-vdW-DF2 was 29% off, and misses). The 20 prefactors of desorption were 1.5 decades off, mostly too high, which only just passes, but is no better than guessing one value for all. The 16 free-energy barriers to a first reaction on metals were 26% off, mostly too low, which misses (rev-vdW-DF2 was 26% off, mostly too low, and misses). The 14 free-energy barriers to a layer's decomposition on metals were 51% off, mostly too high, which misses, and is no better than guessing one value for all (rev-vdW-DF2 was 50% off, and misses). The worst was four times too high, in a perfect layer that left its fragments no free site, and 3 more layers gave no value. The 10 chances that a precursor reacts at a collision were 4.2 decades off, too high in 8, which misses, and is no better than guessing one value for all (rev-vdW-DF2 was 4.0 decades off, too high in 8, and misses). About half of those references are our estimates from the dose that saturates a face, whereas the calculation is for its best site. The 12 chances that H₂ or CH₄ reacts at a collision with a metal were 1.6 decades off, too high in 12, which passes (rev-vdW-DF2 was 1.0 decades off, too high in 10, and passes). The 43 full layers' densities were 27% off, which misses. On metals the outcome was right for 42 of 43 molecules that react on heating, and 18 of 27 that leave whole, which misses. Another 5 of its slowest cases hadn't ended. No rate was checked for a precursor of Mo, Ru or Hf, on a native oxide, or for any precursor on a layer.", "The layer is one packing in a small periodic cell, on an ideal slab, and a missing molecule repeats in every cell. A real layer has a range of gaps, and boundaries and dirt, and can spread aside to make room. A co-reactant can also change it, as by hydrolysing a silane's remaining ligands. So these numbers don't say whether a real film grows. No barrier in a layer has been checked against a measurement.", "Forty cases on layers were searched again, from another seed and with twice the effort. In r²SCAN+rVV10, 76 bound states moved by 0.06 eV on average (5% of the binding), and three were lower by 0.2 to 0.9 eV. 126 reactions' tops moved by 0.15 eV (13% of their mean distance from the gas's level): 12 were lower by 0.2 to 1.3 eV, and 14 higher by 0.2 to 1.0. So the fastest rate at 250 °C moved over a hundredfold on 17 of 75 faces. Both searches share their potentials and their rules for sites, and can miss the same path.", "Outside the rates, energies are electronic ones, extrapolated to no smearing, with no zero-point, thermal or entropy terms and no spin–orbit coupling. They hold for this slab and coverage, and the slab's size wasn't varied for this case.", "These are calculated steps on ideal slabs, and no forecast of whether or where a film grows, even where the methods agree. A rule that we built on such steps called 22 of 50 published cases of selective deposition rightly (44%), where always saying “no selectivity” gets 25."], "on_the_full_layer": {"the_layer_alone": {"room_above_the_roomiest_site_Å": 2.3, "work_function_eV": 2.97, "dipole_e_Å": 1.9}, "binding": {"value": {"quantity": "adsorption energy of the whole precursor, which is negative where it binds", "eV": {"r²SCAN+rVV10": -0.82, "optB88-vdW": -0.95, "rev-vdW-DF2": -0.68}, "agreement": "The slab's 3 methods with dispersion agree on the sign, and span 0.27 eV, or 33% of r²SCAN+rVV10's value."}, "held_by": "no bond or hydrogen bond, going by distances", "shortest_distances_Å": {"its C to an inhibitor's H": 2.63}, "height_of_its_Ru_above_the_undisturbed_layer's_highest_heavy_atom_Å": 1.7, "bader_charge_of_the_bound_molecule_e": 0.0}, "reactions": [{"sort": "scission of one of its C–H bonds", "equation": "Ru(EtCp)(dmpd) → C₁₄H₁₉Ru* + H*, by C–H scission", "outcome": "DFT converged a saddle.", "doubts": ["Some of these results are doubtful; see the notes after them."], "values": [{"quantity": "energy of the saddle, from the layer and the gas apart", "eV": {"r²SCAN+rVV10": 0.31, "optB88-vdW": 0.26, "rev-vdW-DF2": 0.5}, "agreement": "The slab's 3 methods with dispersion agree on the sign, and span 0.24 eV, or 77% of r²SCAN+rVV10's value."}, {"quantity": "barrier, from the bound precursor to the saddle", "eV": {"r²SCAN+rVV10": 1.13, "optB88-vdW": 1.21, "rev-vdW-DF2": 1.18}, "agreement": "The slab's 3 methods with dispersion span 0.08 eV, or 7% of r²SCAN+rVV10's value."}, {"quantity": "that top less the same reaction's on the clean face, each from its own reactants apart, in its own cell and at its own best site, which needn't be the same one", "eV": {"r²SCAN+rVV10": 3.32, "optB88-vdW": 2.5, "rev-vdW-DF2": 2.98}, "agreement": "The slab's 3 methods with dispersion agree on the sign, and span 0.82 eV, or 25% of r²SCAN+rVV10's value."}, {"quantity": "reaction energy with all the products on the surface, from the layer and the gas apart", "eV": {"r²SCAN+rVV10": -0.45, "optB88-vdW": -0.42, "rev-vdW-DF2": -0.18}, "agreement": "The slab's 3 methods with dispersion agree on the sign, and span 0.27 eV, or 60% of r²SCAN+rVV10's value."}], "states": [{"state": "the reaction's top", "energy_eV": 0.31, "lengths_Å": {"C198–H206": 1.54, "H206–Ru78": 1.67, "C198–Ru78": 2.36}, "height_of_its_Ru_above_the_undisturbed_layer's_highest_heavy_atom_Å": 0.2, "bonded_neighbours_Å": {"Ru78": "H206 1.67, C198 2.36, 9 Ru at 2.67 to 2.74", "C198": "H207 1.09, H205 1.09, C197 1.49, Ru78 2.36", "H206": "Ru78 1.67"}, "bader_charges_e": {"Ru78": 0.05, "C198": -0.14, "H206": -0.04}, "work_function_eV": 2.99, "dipole_e_Å": 1.88}, {"state": "the products on the surface", "energy_eV": -0.45, "lengths_Å": {"C198–H206": 3.46, "H206–Ru78": 3.25, "C198–Ru78": 2.19}, "height_of_its_Ru_above_the_undisturbed_layer's_highest_heavy_atom_Å": 0.0, "bonded_neighbours_Å": {"Ru78": "C198 2.19, 9 Ru at 2.64 to 2.73", "C198": "H207 1.09, H205 1.10, C197 1.49, Ru78 2.19", "H206": "Ru98 1.87, Ru99 1.89, Ru94 1.90"}, "bader_charges_e": {"Ru78": 0.1, "C198": -0.18, "H206": -0.29}, "work_function_eV": 3.13, "dipole_e_Å": 1.75}], "positions_Å": {"the reaction's top": "Ru78 6.75 0.79 12.43; Ru179 6.74 0.44 17.94; C180 5.86 1.02 19.85; C181 5.64 -0.38 19.64; C182 6.04 -1.48 20.57; C183 4.97 -1.75 21.63; C184 4.81 -0.50 18.48; C185 4.53 0.81 17.98; C186 5.18 1.75 18.83; H187 6.43 1.45 20.66; H188 6.24 -2.39 20.00; H189 6.98 -1.20 21.06; H190 4.77 -0.86 22.22; H191 5.28 -2.55 22.31; H192 4.03 -2.05 21.16; H193 4.51 -1.43 18.03; H194 3.96 1.04 17.09; H195 5.15 2.82 18.73; C196 7.36 -0.93 16.37; C197 7.34 0.40 15.85; C198 6.39 0.74 14.75; C199 8.04 1.45 16.51; C200 8.65 1.39 17.80; C201 8.95 2.70 18.49; C202 8.81 0.14 18.48; H203 6.61 -1.59 15.96; H204 8.29 -1.43 16.60; H205 5.45 0.20 14.89; H206 6.97 -0.24 13.73; H207 6.16 1.81 14.74; H208 7.88 2.45 16.12; H209 8.23 3.47 18.21; H210 9.95 3.06 18.23; H211 8.92 2.57 19.57; H212 9.25 -0.72 18.00; H213 9.07 0.23 19.54"}, "notes_on_the_results": {"doubts": ["Its saddle wasn't followed down to the reactants and the products.", "The search moved inhibitors by up to 2.8 Å across the face, and the energies include that. No barrier to those moves was calculated, so the layer may block more than this shows."]}}, {"sort": "an attack at the N that anchors the inhibitor, with a ligand going to the face's Ru", "equation": "[C₆H₁₇N₂Si]* + Ru(EtCp)(dmpd) → dmpd* + [C₆H₁₇N₂Si]Ru(EtCp)*", "outcome": "Its products didn't keep their bonds as DFT relaxed them."}], "rates": {"celsius": [150, 250, 350], "gas_pressure_Pa": 10, "log10_collisions_with_a_site_per_second": [4.2, 4.1, 4.1], "the_whole_molecule": {"vibrations": "estimated", "entropy_of_adsorption_J_per_mol_K_at_250_C_and_1_bar": -210, "desorption": {"log10_prefactor_per_second_at_250_C": 18.9, "arrhenius_activation_energy_eV_at_250_C": {"r²SCAN+rVV10": 0.71, "optB88-vdW": 0.84}, "log10_rate_constant_per_second": {"r²SCAN+rVV10": [10.5, 12.1, "at once"], "rev-vdW-DF2": [12.2, "at once", "at once"], "optB88-vdW": [8.9, 10.8, 12.1], "spread": [3.3, null, null]}}, "log10_share_of_sites_taken_if_it_did_not_react": {"r²SCAN+rVV10": [-6.3, -8.0, -9.1], "rev-vdW-DF2": [-8.0, -9.3, -10.2], "optB88-vdW": [-4.7, -6.7, -8.0], "spread": [3.3, 2.6, 2.2]}}, "reactions": [{"equation": "Ru(EtCp)(dmpd) → C₁₄H₁₉Ru* + H*, by C–H scission", "note": "By r²SCAN+rVV10 at 150 °C its H could return within a second, so its rate holds only if that H is carried off.", "vibrations": "estimated", "over_its_transition_state_from_the_bound_molecule": {"log10_prefactor_per_second_at_250_C": 12.8, "arrhenius_activation_energy_eV_at_250_C": {"r²SCAN+rVV10": 0.89, "rev-vdW-DF2": 0.93, "optB88-vdW": 0.97}, "log10_rate_constant_per_second": {"r²SCAN+rVV10": [2.2, 4.3, 5.6], "rev-vdW-DF2": [1.7, 3.8, 5.3], "optB88-vdW": [1.2, 3.4, 5.0], "spread": [1.0, 0.9, 0.6]}}, "log10_reverse_rate_constant_per_second": {"r²SCAN+rVV10": [4.2, 5.9, 7.0], "rev-vdW-DF2": [5.3, 6.7, 7.7], "optB88-vdW": [5.2, 6.7, 7.7], "spread": [1.1, 0.8, 0.7]}, "log10_chance_that_a_colliding_molecule_reacts_before_it_leaves": {"r²SCAN+rVV10": [-8.2, -7.8, -7.5], "rev-vdW-DF2": [-10.4, -9.6, -9.0], "optB88-vdW": [-7.6, -7.4, -7.1], "spread": [2.8, 2.2, 1.9]}, "log10_rate_per_site_per_second": {"r²SCAN+rVV10": [-4.0, -3.7, -3.4], "rev-vdW-DF2": [-6.3, -5.5, -5.0], "optB88-vdW": [-3.5, -3.2, -3.0], "spread": [2.8, 2.3, 2.0]}}]}}, "on_the_layer_with_one_molecule_missing": {"the_layer_alone": {"room_above_the_roomiest_site_Å": 4.1, "work_function_eV": 3.05, "dipole_e_Å": 1.83}, "binding": {"value": {"quantity": "adsorption energy of the whole precursor, which is negative where it binds", "eV": {"r²SCAN+rVV10": -1.38, "optB88-vdW": -1.39, "rev-vdW-DF2": -1.08}, "agreement": "The slab's 3 methods with dispersion agree on the sign, and span 0.31 eV, or 22% of r²SCAN+rVV10's value."}, "held_by": "no bond or hydrogen bond, going by distances", "shortest_distances_Å": {"its H to the face's Ru": 2.31}, "height_of_its_Ru_above_the_undisturbed_layer's_highest_heavy_atom_Å": -0.1, "bader_charge_of_the_bound_molecule_e": -0.08}, "reactions": [{"sort": "scission of one of its C–H bonds", "equation": "Ru(EtCp)(dmpd) → C₁₄H₁₉Ru* + H*, by C–H scission", "outcome": "DFT converged a saddle. On the way in between the inhibitors, the potential found no hump that lay above both its own top of the reaction and a level 1.1 eV under the gas.", "doubts": ["Some of these results are doubtful; see the notes after them."], "values": [{"quantity": "energy of the saddle, from the layer and the gas apart", "eV": {"r²SCAN+rVV10": -0.92, "optB88-vdW": -0.6, "rev-vdW-DF2": -0.52}, "agreement": "The slab's 3 methods with dispersion agree on the sign, and span 0.40 eV, or 43% of r²SCAN+rVV10's value."}, {"quantity": "barrier, from the bound precursor to the saddle", "eV": {"r²SCAN+rVV10": 0.46, "optB88-vdW": 0.79, "rev-vdW-DF2": 0.56}, "agreement": "The slab's 3 methods with dispersion span 0.33 eV, or 72% of r²SCAN+rVV10's value."}, {"quantity": "that top less the same reaction's on the clean face, each from its own reactants apart, in its own cell and at its own best site, which needn't be the same one", "eV": {"r²SCAN+rVV10": 2.09, "optB88-vdW": 1.64, "rev-vdW-DF2": 1.96}, "agreement": "The slab's 3 methods with dispersion agree on the sign, and span 0.45 eV, or 22% of r²SCAN+rVV10's value."}, {"quantity": "reaction energy with all the products on the surface, from the layer and the gas apart", "eV": {"r²SCAN+rVV10": -1.81, "optB88-vdW": -1.43, "rev-vdW-DF2": -1.36}, "agreement": "The slab's 3 methods with dispersion agree on the sign, and span 0.45 eV, or 25% of r²SCAN+rVV10's value."}], "states": [{"state": "the reaction's top", "energy_eV": -0.92, "lengths_Å": {"C172–H180": 1.4, "H180–Ru100": 1.71, "C172–Ru100": 2.33}, "height_of_its_Ru_above_the_undisturbed_layer's_highest_heavy_atom_Å": -0.6, "bonded_neighbours_Å": {"Ru100": "H180 1.71, C172 2.33, 9 Ru at 2.64 to 2.75", "C172": "H179 1.09, H181 1.10, H180 1.40, C171 1.48, Ru100 2.33", "H180": "C172 1.40, Ru100 1.71"}, "bader_charges_e": {"Ru100": 0.05, "C172": -0.12, "H180": -0.02}, "work_function_eV": 2.71, "dipole_e_Å": 2.11}, {"state": "the products on the surface", "energy_eV": -1.81, "lengths_Å": {"C172–H180": 3.29, "H180–Ru100": 3.25, "C172–Ru100": 2.17}, "height_of_its_Ru_above_the_undisturbed_layer's_highest_heavy_atom_Å": -0.7, "bonded_neighbours_Å": {"Ru100": "C172 2.17, 9 Ru at 2.61 to 2.75", "C172": "H179 1.09, H181 1.09, C171 1.46, Ru100 2.17", "H180": "Ru80 1.85, Ru84 1.87, Ru79 1.92"}, "bader_charges_e": {"Ru100": 0.12, "C172": -0.14, "H180": -0.29}, "work_function_eV": 2.81, "dipole_e_Å": 2.02}], "positions_Å": {"the reaction's top": "Ru95 -2.72 7.75 12.34; Ru99 -1.32 10.13 12.35; Ru100 -4.07 10.15 12.39; Ru153 -1.54 8.63 16.46; C154 -1.20 7.53 18.33; C155 -2.60 7.79 18.24; C156 -3.70 6.78 18.26; C157 -3.25 5.38 17.88; C158 -2.78 9.21 18.20; C159 -1.49 9.83 18.27; C160 -0.51 8.79 18.37; H161 -0.74 6.56 18.39; H162 -4.13 6.76 19.27; H163 -4.50 7.12 17.59; H164 -2.49 5.01 18.57; H165 -2.83 5.37 16.87; H166 -4.08 4.67 17.91; H167 -3.73 9.71 18.13; H168 -1.30 10.89 18.29; H169 0.55 8.93 18.45; C170 -2.82 7.97 14.85; C171 -2.65 9.40 14.63; C172 -3.85 10.25 14.71; C173 -1.35 10.05 14.73; C174 -0.11 9.40 15.11; C175 1.04 10.26 15.54; C176 0.02 7.99 15.06; H177 -3.84 7.69 15.09; H178 -2.27 7.18 14.30; H179 -4.73 9.71 15.06; H180 -4.24 11.19 13.74; H181 -3.68 11.12 15.35; H182 -1.40 11.11 14.97; H183 1.54 10.67 14.64; H184 1.77 9.67 16.09; H185 0.71 11.11 16.14; H186 -0.48 7.35 14.30; H187 0.95 7.57 15.42"}, "notes_on_the_results": {"doubts": ["Its saddle wasn't followed down to the reactants and the products."]}}], "not_searched": ["No further reaction was searched, since in the learned potential the precursor reacts freely with the face itself."], "rates": {"celsius": [150, 250, 350], "gas_pressure_Pa": 10, "log10_collisions_with_a_site_per_second": [4.2, 4.1, 4.1], "the_whole_molecule": {"vibrations": "estimated", "entropy_of_adsorption_J_per_mol_K_at_250_C_and_1_bar": -210, "desorption": {"log10_prefactor_per_second_at_250_C": 18.9, "arrhenius_activation_energy_eV_at_250_C": {"r²SCAN+rVV10": 1.27, "rev-vdW-DF2": 0.97, "optB88-vdW": 1.28}, "log10_rate_constant_per_second": {"r²SCAN+rVV10": [3.7, 6.7, 8.6], "rev-vdW-DF2": [7.3, 9.6, 11.0], "optB88-vdW": [3.7, 6.6, 8.5], "spread": [3.6, 3.0, 2.5]}}, "log10_share_of_sites_taken_if_it_did_not_react": {"r²SCAN+rVV10": [-0.1, -2.5, -4.5], "rev-vdW-DF2": [-3.1, -5.4, -6.9], "optB88-vdW": [-0.1, -2.5, -4.5], "spread": [3.0, 2.9, 2.4]}}, "reactions": [{"equation": "Ru(EtCp)(dmpd) → C₁₄H₁₉Ru* + H*, by C–H scission", "note": "By r²SCAN+rVV10 at 250 °C its H could return within a second, so its rate holds only if that H is carried off.", "vibrations": "estimated", "over_its_transition_state_from_the_bound_molecule": {"log10_prefactor_per_second_at_250_C": 12.3, "arrhenius_activation_energy_eV_at_250_C": {"r²SCAN+rVV10": 0.21, "rev-vdW-DF2": 0.3, "optB88-vdW": 0.54}, "log10_rate_constant_per_second": {"r²SCAN+rVV10": [9.9, 10.3, 10.7], "rev-vdW-DF2": [8.7, 9.4, 9.9], "optB88-vdW": [5.9, 7.1, 8.0], "spread": [4.0, 3.2, 2.7]}}, "log10_reverse_rate_constant_per_second": {"r²SCAN+rVV10": [2.4, 4.4, 5.7], "rev-vdW-DF2": [3.0, 4.9, 6.1], "optB88-vdW": [3.0, 4.9, 6.1], "spread": [0.6, 0.5, 0.4]}, "log10_chance_that_a_colliding_molecule_reacts_before_it_leaves": {"r²SCAN+rVV10": [0.0, 0.0, 0.0], "rev-vdW-DF2": [0.0, -0.4, -1.2], "optB88-vdW": [0.0, -0.1, -0.7], "spread": [0.0, 0.4, 1.2]}, "log10_rate_per_site_per_second": {"r²SCAN+rVV10": [4.2, 4.1, 4.1], "rev-vdW-DF2": [4.2, 3.7, 2.9], "optB88-vdW": [4.2, 4.0, 3.4], "spread": [0.0, 0.4, 1.2]}}]}}, "run_times": ["annealing of the layer with the learned potential PET-MAD and D3(BJ), 2 runs (152 to 178 atoms): 376 to 826 s each on 16 vCPUs (AMD EPYC).", "search for the precursor's poses on the layer with the learned potential PET-MAD and D3(BJ), 2 runs (187 to 213 atoms): 782 to 867 s each on 16 vCPUs (Intel Xeon).", "search for the precursor's reaction in the layer with the learned potential PET-MAD and D3(BJ), 3 runs (187 to 213 atoms): 2,494 to 3,844 s each on 16 vCPUs (AMD EPYC, Intel Xeon).", "r²SCAN+rVV10 relaxation of a molecule in the DFT code, with the learned potential PET-MAD choosing the steps (35 atoms): 41 s on 16 vCPUs (AMD EPYC).", "r²SCAN+rVV10 single point of a molecule in the DFT code, with a search for lower electronic states (35 atoms): 61 s on 16 vCPUs (AMD EPYC).", "r²SCAN+rVV10 relaxation, with the learned potential PET-MAD choosing the steps, 15 runs (152 to 213 atoms): 105 to 1,382 s each on 16 vCPUs (AMD EPYC, Intel Xeon).", "anneals by molecular dynamics, and relaxations with a learned potential, and not DFT, 6 runs (187 to 213 atoms): 58 to 249 s each on one shared H100.", "r²SCAN+rVV10 single point, with a search for lower electronic states, 8 runs (152 to 213 atoms): 1,638 to 3,931 s each on 16 vCPUs (AMD EPYC, Intel Xeon).", "r²SCAN+rVV10 search for a saddle in the DFT code, with the learned potential PET-MAD choosing the steps, 4 runs (187 to 213 atoms): 338 to 819 s each on 16 vCPUs (AMD EPYC, Intel Xeon).", "rev-vdW-DF2 single point, with a search for lower electronic states, 8 runs (152 to 213 atoms): 804 to 2,472 s each on 16 vCPUs (AMD EPYC, Intel Xeon).", "optB88-vdW single point, with a search for lower electronic states, 8 runs (152 to 213 atoms): 743 to 2,478 s each on 16 vCPUs (AMD EPYC, Intel Xeon).", "rev-vdW-DF2 single point of a molecule in the DFT code, with a search for lower electronic states (35 atoms): 25 s on 16 vCPUs (Intel Xeon).", "optB88-vdW single point of a molecule in the DFT code, with a search for lower electronic states (35 atoms): 23 s on 16 vCPUs (AMD EPYC)."]}